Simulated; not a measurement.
{"material": "amorphous SiO₂/largely crystalline HfO₂ with an oxide layer of In, at 3.6×10¹⁴ cations/cm²", "family": "thinner and thicker dipole layers between amorphous silica and largely crystalline hafnia", "design": {"dopant": "In", "codopant": null, "share": 50, "cations": 4}, "added_cations_1e14_per_cm2": {"In": 3.63}, "method": "Learned potentials made this structure. NEP89 quenched the two films, and PET-MAD relaxed them, and then, with every mass set to 25 u, melted the middle of the stack at 5000 K, held it at 3200 K for 4.5 ps, cooled it to 1400 K in 9 ps and then to 100 K, and relaxed it. r²SCAN at 500 eV (PAW, Γ point, dipole correction) then relaxed it for up to 12 steps, towards 0.12 eV/Å. Atoms tagged 0 stayed where the potentials put them, and those tagged 2 moved as one body. The undoped stacks' and crystalline oxides' values were calculated beforehand in the DFT code, with the same PAW files. A threshold shift is the vacuum step of a blank, which is the same stack with a layer of HfO₂, less this stack's. The blank's layer has as many cations as this one. What HSE06 adds to the blank is taken from a blank with eight. No cell was tested for whether bonds still join the silica to the hafnia.", "check_against_measurements": "At this dose the method failed its check. With La, Al and Y, mean shifts from the blank were 0.165 V off, where predicting no shift gives 0.166, though the three came out in the measured order. From the stack with no layer, which wasn't the check's zero, they were 0.05 V off. The measured values were interpolated or scaled from other doses, and the other elements and quantities are unchecked at this one. No measured shift was compared for In.", "limits": "There is no silicon channel, gate metal or fixed charge, and the layer was put at the interface by hand. The potentials have no explicit long-range electrostatics. PET-MAD's energies favour large dipoles more than r²SCAN's do, so it probably exaggerates differences between layers. The slab's free faces can set its gap. The melt's height is fixed by an assumed volume for each oxide, which the added thickness mostly repeats.", "note": "This is one small glass. Its step scatters from glass to glass by 0.6 to 1.2 V, depending on the layer, so only the mean of many is a prediction. A state's shares are as the DFT code divides it among the atoms, and another division would give other shares.", "zero_of_the_shifts": "The blank only adds HfO₂ to HfO₂, which should shift nothing, yet its vacuum step lies 0.21 ± 0.05 V from that of the stack with no layer, for an unknown cause. So the zero of these shifts is unsure by about that much, and those from the blank were mostly more negative than the measured ones. This layer's mean shift is negative from the blank and positive from the stack with no layer, so the calculation doesn't show which way it moves a threshold.", "threshold_shift_of_all_cells_V": {"mean": -0.152, "standard_error": 0.062, "cells": 127, "mean_from_the_stack_with_no_layer": 0.06}, "r2SCAN": {"vacuum_step_hafnia_less_silica_eV": -1.587, "slab_gap_eV": 3.755, "highest_filled_state_shares": {"O": 0.94, "Si": 0.0, "Hf": 0.04, "In": 0.02}, "lowest_empty_state_shares": {"O": 0.56, "Si": 0.05, "Hf": 0.08, "In": 0.3}, "threshold_shift_V": 0.67, "largest_force_left_eV_per_angstrom": 0.107, "dopants": {"In": {"effective_coordination_number": 5.36, "oxygen_bond_angstrom": 2.164, "share_of_its_oxygens_on_Si": 0.16, "share_of_its_oxygens_on_Hf": 0.89}}, "Si_O_Si_bridges": 43, "oxygens_on_one_Si": 9, "O_O_bonds": 0}, "structure_from_the_learned_potentials": {"cell_angstrom": [10.5, 10.5, 28.0], "elements": "O Si O O O O O O Si Si O O O Si O O O Si O O Si O O O Si Si O Si Si Si Si O O O O O O Si Si O Si O Si O O O O O Si Si O O O Si O O O Si O O Si O Si O O Si Si O O O O O Hf O O O Hf O O O O O O O O O Hf O Hf O O O O O O O Hf O O O O O Hf O Hf O O O Hf O Hf Hf Hf O O O Hf O Hf Hf O O O Hf Hf O Hf O Hf O O Hf O O O Hf O Hf Hf Hf O Hf O O O In O O In In O O O In", "tags": "1100001100011111010100011011000110001000100101011100010010010101011010002121112222112222121221221112211112122222121211112112212221221111121221111111111111", "positions_angstrom": [[9.062, 5.182, 12.605], [0.75, 1.137, 9.388], [7.84, 9.416, 5.812], [8.157, 5.403, 7.602], [1.144, 0.239, 6.059], [3.814, 4.537, 5.8], [6.69, 8.383, 10.18], [6.984, 0.794, 9.736], [5.002, 1.686, 6.335], [2.759, 5.348, 6.762], [5.724, 2.92, 5.589], [3.814, 4.296, 16.935], [4.904, 10.163, 10.525], [4.53, 9.383, 11.91], [6.668, 6.657, 12.193], [6.764, 3.629, 12.7], [7.448, 3.324, 9.11], [10.153, 5.267, 11.395], [1.737, 1.59, 8.181], [3.172, 10.011, 12.456], [8.158, 5.497, 5.974], [0.932, 2.723, 5.861], [3.029, 6.828, 6.181], [9.395, 4.981, 9.963], [10.262, 8.223, 11.783], [9.995, 9.21, 8.865], [9.697, 8.676, 10.339], [0.394, 2.594, 11.951], [6.322, 9.556, 6.378], [4.019, 7.942, 6.796], [8.679, 4.283, 8.652], [5.477, 5.845, 10.074], [0.366, 6.73, 11.477], [1.177, 5.092, 6.661], [6.14, 9.698, 7.996], [0.122, 8.522, 5.816], [1.49, 1.524, 12.507], [4.744, 5.787, 8.658], [5.435, 4.437, 6.043], [9.903, 0.354, 8.914], [5.327, 3.053, 12.234], [5.652, 0.36, 5.718], [0.051, 3.935, 6.439], [4.946, 1.817, 13.183], [9.838, 3.474, 7.834], [5.352, 2.74, 10.604], [8.956, 8.503, 7.852], [1.7, 0.174, 10.298], [1.772, 0.034, 11.908], [6.266, 2.212, 9.309], [4.578, 7.365, 8.233], [5.369, 8.294, 5.964], [9.338, 4.465, 5.485], [5.838, 7.189, 10.945], [8.583, 6.984, 5.574], [2.973, 9.179, 6.706], [0.147, 2.256, 10.377], [1.333, 9.26, 6.663], [5.412, 1.902, 7.88], [4.605, 6.63, 14.08], [9.041, 8.372, 6.23], [4.41, 7.817, 11.419], [1.845, 1.586, 6.561], [9.45, 0.749, 16.832], [5.596, 4.886, 7.605], [3.781, 5.345, 13.739], [6.212, 9.85, 9.598], [3.397, 1.702, 6.152], [0.748, 9.364, 12.342], [3.217, 5.222, 8.345], [0.969, 8.95, 8.22], [6.674, 5.241, 5.345], [6.491, 7.785, 22.229], [1.187, 5.802, 18.068], [10.447, 6.046, 22.602], [4.373, 7.574, 16.756], [5.395, 8.371, 14.952], [1.699, 7.895, 16.681], [2.389, 9.542, 22.65], [5.194, 9.534, 22.599], [2.708, 4.287, 20.826], [10.488, 4.298, 20.639], [7.204, 0.464, 18.028], [3.997, 2.504, 19.025], [2.39, 6.036, 22.644], [7.963, 0.788, 20.838], [6.489, 0.785, 22.226], [7.635, 9.539, 22.656], [8.006, 6.682, 13.572], [10.494, 0.789, 20.642], [9.628, 2.456, 12.94], [10.44, 2.55, 22.593], [2.713, 0.787, 20.834], [4.048, 9.768, 15.412], [5.244, 7.779, 20.641], [7.966, 7.792, 20.845], [2.92, 9.404, 17.079], [6.494, 2.849, 18.354], [9.284, 2.494, 19.05], [5.237, 4.284, 20.633], [2.383, 2.541, 22.644], [2.519, 5.138, 14.651], [5.405, 0.998, 18.522], [7.145, 8.076, 17.897], [5.376, 7.574, 18.505], [10.496, 7.803, 20.65], [9.403, 9.416, 18.881], [7.96, 4.293, 20.833], [3.828, 6.036, 21.116], [7.631, 2.538, 22.644], [9.078, 6.042, 21.129], [1.24, 4.291, 22.222], [8.3, 9.528, 17.037], [5.243, 0.781, 20.638], [6.813, 9.834, 15.582], [5.193, 6.03, 22.594], [8.116, 6.2, 16.932], [0.794, 4.174, 11.817], [0.279, 7.788, 18.389], [10.408, 4.318, 18.568], [5.188, 2.537, 22.592], [5.574, 9.344, 13.155], [4.426, 9.553, 18.677], [1.246, 7.792, 22.232], [1.24, 0.791, 22.227], [4.082, 6.051, 19.05], [3.829, 9.538, 21.121], [7.636, 6.035, 22.653], [9.073, 2.542, 21.119], [9.472, 7.776, 16.768], [10.445, 9.55, 22.613], [3.824, 2.538, 21.115], [7.117, 7.274, 15.318], [8.949, 4.226, 17.168], [9.166, 8.097, 12.952], [8.165, 2.276, 17.329], [1.952, 0.628, 16.866], [6.486, 4.286, 22.221], [8.266, 3.499, 13.898], [9.082, 9.542, 21.133], [2.714, 7.79, 20.837], [5.089, 4.298, 18.514], [1.543, 9.366, 18.735], [9.26, 6.157, 18.929], [8.331, 5.2, 15.006], [2.862, 2.45, 17.058], [4.236, 4.298, 12.632], [4.714, 1.455, 16.698], [2.699, 6.059, 16.605], [0.397, 0.715, 18.461], [1.151, 2.831, 18.105], [7.437, 2.341, 15.345], [6.384, 5.696, 17.866], [5.649, 0.934, 14.874]]}, "structure_after_r2SCAN": {"cell_angstrom": [10.5, 10.5, 28.0], "elements": "O Si O O O O O O Si Si O O O Si O O O Si O O Si O O O Si Si O Si Si Si Si O O O O O O Si Si O Si O Si O O O O O Si Si O O O Si O O O Si O O Si O Si O O Si Si O O O O O Hf O O O Hf O O O O O O O O O Hf O Hf O O O O O O O Hf O O O O O Hf O Hf O O O Hf O Hf Hf Hf O O O Hf O Hf Hf O O O Hf Hf O Hf O Hf O O Hf O O O Hf O Hf Hf Hf O Hf O O O In O O In In O O O In", "tags": "1100001100011111010100011011000110001000100101011100010010010101011010002121112222112222121221221112211112122222121211112112212221221111121221111111111111", "positions_angstrom": [[8.878, 5.147, 12.415], [0.735, 1.155, 9.37], [7.84, 9.416, 5.812], [8.157, 5.403, 7.602], [1.144, 0.239, 6.059], [3.814, 4.537, 5.8], [6.638, 8.443, 10.219], [6.976, 0.81, 9.755], [5.002, 1.686, 6.335], [2.759, 5.348, 6.762], [5.724, 2.92, 5.589], [3.622, 3.949, 16.534], [4.787, 10.233, 10.364], [4.396, 9.456, 11.735], [6.442, 6.804, 12.292], [6.499, 3.698, 12.586], [7.448, 3.324, 9.11], [10.103, 5.28, 11.359], [1.737, 1.59, 8.181], [3.078, 10.048, 12.388], [8.158, 5.497, 5.974], [0.932, 2.723, 5.861], [3.029, 6.828, 6.181], [9.433, 5.02, 9.898], [10.197, 8.223, 11.799], [9.995, 9.21, 8.865], [9.69, 8.666, 10.332], [0.303, 2.607, 11.899], [6.322, 9.556, 6.378], [4.019, 7.942, 6.796], [8.679, 4.283, 8.652], [5.479, 5.879, 10.078], [0.328, 6.73, 11.526], [1.177, 5.092, 6.661], [6.14, 9.698, 7.996], [0.122, 8.522, 5.816], [1.364, 1.539, 12.527], [4.744, 5.787, 8.658], [5.435, 4.437, 6.043], [9.903, 0.354, 8.914], [5.132, 3.009, 12.051], [5.652, 0.36, 5.718], [0.051, 3.935, 6.439], [4.809, 1.72, 12.929], [9.838, 3.474, 7.834], [5.248, 2.754, 10.439], [8.956, 8.503, 7.852], [1.618, 0.176, 10.316], [1.654, 0.052, 11.923], [6.261, 2.214, 9.268], [4.578, 7.365, 8.233], [5.369, 8.294, 5.964], [9.338, 4.465, 5.485], [5.733, 7.256, 10.928], [8.583, 6.984, 5.574], [2.973, 9.179, 6.706], [0.163, 2.322, 10.31], [1.333, 9.26, 6.663], [5.412, 1.902, 7.88], [4.107, 6.474, 13.705], [9.041, 8.372, 6.23], [4.269, 7.893, 11.246], [1.845, 1.586, 6.561], [9.209, 0.393, 16.477], [5.596, 4.886, 7.605], [3.359, 5.135, 13.426], [6.176, 9.89, 9.582], [3.397, 1.702, 6.152], [0.656, 9.373, 12.385], [3.217, 5.222, 8.345], [0.969, 8.95, 8.22], [6.674, 5.241, 5.345], [6.27, 7.428, 21.856], [0.955, 5.478, 17.755], [10.226, 5.689, 22.229], [4.158, 7.242, 16.396], [5.148, 8.043, 14.588], [1.468, 7.545, 16.346], [2.168, 9.185, 22.276], [4.973, 9.177, 22.226], [2.486, 3.93, 20.452], [10.267, 3.941, 20.266], [6.974, 0.134, 17.703], [3.748, 2.152, 18.64], [2.168, 5.679, 22.27], [7.742, 0.431, 20.465], [6.268, 0.428, 21.852], [7.414, 9.182, 22.282], [7.94, 6.596, 13.487], [10.273, 0.432, 20.269], [9.445, 2.413, 12.736], [10.218, 2.192, 22.22], [2.492, 0.43, 20.461], [3.819, 9.417, 15.075], [5.023, 7.422, 20.267], [7.745, 7.435, 20.471], [2.69, 9.058, 16.711], [6.258, 2.502, 18.01], [9.1, 2.12, 18.684], [5.016, 3.927, 20.26], [2.162, 2.184, 22.271], [2.164, 4.82, 14.386], [5.158, 0.649, 18.144], [6.947, 7.737, 17.666], [5.147, 7.223, 18.147], [10.275, 7.446, 20.276], [9.184, 9.078, 18.541], [7.739, 3.936, 20.459], [3.606, 5.679, 20.743], [7.409, 2.181, 22.271], [8.857, 5.685, 20.755], [1.018, 3.934, 21.849], [8.049, 9.184, 16.713], [5.022, 0.424, 20.264], [6.592, 9.494, 15.29], [4.971, 5.673, 22.221], [7.896, 5.875, 16.723], [0.718, 4.188, 11.849], [0.062, 7.468, 18.032], [10.208, 3.957, 18.203], [4.967, 2.18, 22.218], [5.466, 9.39, 12.956], [4.184, 9.206, 18.302], [1.024, 7.435, 21.859], [1.019, 0.434, 21.854], [3.821, 5.698, 18.669], [3.608, 9.18, 20.748], [7.414, 5.678, 22.28], [8.852, 2.185, 20.746], [9.239, 7.459, 16.414], [10.224, 9.193, 22.24], [3.603, 2.181, 20.741], [6.798, 6.938, 15.132], [8.7, 3.864, 16.873], [9.056, 8.074, 12.915], [7.932, 1.924, 16.999], [1.729, 0.285, 16.484], [6.264, 3.929, 21.848], [8.039, 3.373, 13.703], [8.861, 9.185, 20.76], [2.493, 7.433, 20.464], [4.848, 3.94, 18.147], [1.314, 9.048, 18.375], [9.033, 5.812, 18.574], [8.248, 5.016, 14.81], [2.646, 2.106, 16.608], [3.913, 4.13, 12.336], [4.506, 1.113, 16.31], [2.486, 5.717, 16.325], [0.173, 0.383, 18.081], [0.952, 2.511, 17.687], [7.24, 2.081, 15.021], [6.138, 5.362, 17.568], [5.485, 0.605, 14.496]]}, "run_times": ["melt and quench of 2 cells with the learned potential PET-MAD, 64 runs (154 atoms): 1,990 to 5,156 s each on 4 vCPUs (AMD EPYC, Intel Xeon).", "r²SCAN relaxation, 127 runs (154 atoms): 94 to 569 s each on 16 vCPUs (AMD EPYC, Intel Xeon).", "HSE06 single point, 4 runs (154 atoms): 332 to 412 s each on 16 vCPUs (AMD EPYC)."]}